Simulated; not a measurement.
{"formula": "MnSn3S6", "space_group": "P2_1/m", "property": "magnetic ordering temperature, exchange couplings and magnons", "method": {"name": "r²SCAN linear response, with a classical Monte Carlo", "program": "The DFT code and UppASD 6.0.2", "known_error": "On insulators it came within a fifth of the measured ordering temperature for 10 of 16 in our first test, but within a quarter for only 3 of 11 in a second, where it gave 0.5 to 5 times the measured one."}, "notes": ["These values belong to the calculated collinear order, which may well not be the real one, and another order would have others.", "The spins are turned slightly, with all the electrons free to relax, and the energy is mapped on E = −Σ J e·e over pairs of unit vectors, so a positive J favours parallel spins.", "The response is on a k-mesh of 40 points, with 412 empty bands and a smearing of 0.05 eV.", "The model leaves out anisotropy, which can hold a collinear order against a small gain.", "The Curie–Weiss temperature is much rougher than an ordering temperature, and can have the wrong sign where couplings compete.", "A coupling's neighbours are the number of such pairs that an atom of its first site has, on average.", "With the same couplings, quantum spins S would have mean-field and Curie–Weiss temperatures (S + 1)/S times as large as these classical ones.", "For Cr, Mn, Fe and Ni, r²SCAN's couplings are about 1.1 to 1.7 times too strong (judging by Alaei et al., arXiv:2504.15764). Classical spins order too low, which partly hides that in the temperature.", "The values leave out spin–orbit coupling.", "The remaining notes are on the crystal's structure and ground state.", "r²SCAN can choose the wrong magnetic order, or give one to a crystal that really has none."], "caution": "Some of these results are doubtful; see the notes after them.", "values": {"neel_temperature_K": null, "mean_field_temperature_K": null, "curie_weiss_temperature_K": -242, "model_keeps_the_order": false, "magnon_bandwidth_meV": null, "mean_spins_with_what_they_induce_μB": {"Mn": 4.91}, "chief_couplings": [{"pair": "Mn–Mn", "distance_Å": 3.76, "neighbours": 2, "spins": "opposed", "J_meV": -17.8}, {"pair": "Mn–Mn", "distance_Å": 4.01, "neighbours": 2, "spins": "half opposed", "J_meV": -2.9}, {"pair": "Mn–Mn", "distance_Å": 6.67, "neighbours": 2, "spins": "half opposed", "J_meV": -7.1}, {"pair": "Mn–Mn", "distance_Å": 7.53, "neighbours": 2, "spins": "parallel", "J_meV": -3.2}, {"pair": "Mn–Mn", "distance_Å": 11.1, "neighbours": 2, "spins": "half opposed", "J_meV": -0.05}, {"pair": "Mn–Mn", "distance_Å": 11.91, "neighbours": 4, "spins": "opposed", "J_meV": -0.45}]}, "structure": {"cell": {"a": 9.229, "b": 3.765, "c": 12.964, "beta": 94.99}, "sites": [["Mn", "2e", 0.044, 0.25, 0.1356], ["Sn", "2e", 0.127, 0.25, 0.6021], ["Sn", "2e", 0.3906, 0.25, 0.377], ["Sn", "2e", 0.6636, 0.25, 0.9606], ["S", "2e", 0.1565, 0.25, 0.9636], ["S", "2e", 0.4091, 0.25, 0.5942], ["S", "2e", 0.5085, 0.25, 0.1168], ["S", "2e", 0.8002, 0.25, 0.8027], ["S", "2e", 0.8561, 0.25, 0.5416], ["S", "2e", 0.8666, 0.25, 0.2699]], "relaxed_in": "r²SCAN", "starting_structure": "a calculated one from the Alexandria database"}, "ground_state": {"method": "r²SCAN", "program": "dft", "energy_above_hull_meV_per_atom": 56, "magnetic_order": "antiferromagnetic"}, "notes_on_the_results": {"notes": ["In this calculation it is an insulator.", "All of one atom's couplings add up to: Mn +31.2 meV. In such a sum each counts as positive where it favours this order. The model fades them out between 7 and 14 Å, and each sum is of the faded ones, though the chief couplings are given whole. Pairs that the crystal's symmetry relates have different couplings in this order, which no Heisenberg model on a rigid lattice would give. One cause may be that the order strains the cell, so that the pairs' lengths differ from those listed by up to 0.06 Å. The couplings are therefore averaged, and then add up to: Mn +29.6 meV. In the model, parallel spins lie 46 meV per spin above this order, with the structure held.", "Cooled in UppASD, the model ends in a spiral or canted state, 3.7 meV per spin below this order. That gain is 20.2% of the cooled state's energy. In that state the Mn–Mn pairs at 3.76 Å that are opposed in this order have a mean cosine of −0.81, and the Mn–Mn pairs at 6.67 Å that are parallel in this order have a mean cosine of −0.81. That is for the averaged couplings. With those that were calculated, a small turn lowers this order's energy markedly, so a canted state or another order may lie lower.", "In a classical Monte Carlo (UppASD) the cooled state orders at 19 K, against 142 K in mean field. Since that state isn't the collinear order that was calculated, neither of its temperatures is given as a value. Couplings from small turns may not hold so far from the calculated order, so they suggest only that turning some spins would lower it. Its couplings of over a twentieth of the strongest join the spins only into chains. The Monte Carlo's figure then rests on what little holds the order together, and on the shape of the sample that was simulated, so it isn't given as a value. Whether and where the real crystal orders would also depend on quantum fluctuations and on the anisotropy, which is left out.", "The remaining notes are on the crystal's structure and ground state.", "The crystal's relaxation moved far from the starting structure.", "In its magnetic order, a distortion shifts atoms by up to 0.03 Å, which is averaged out in the structure that is given.", "Without a U, the gap in r²SCAN of a compound with moments on an open d shell can be several times too narrow."]}, "run_times": {"this_property": ["r²SCAN single point (40 atoms, 24 k-points, spin-polarised, light settings): 15 s on 16 vCPUs (AMD EPYC).", "r²SCAN single point with exchange couplings (40 atoms, 40 k-points, spin-polarised): 15 min on 32 vCPUs (AMD EPYC).", "UppASD, classical Heisenberg Monte Carlo temperature scan with the model's ground state (4 spins and 102 couplings per cell, supercells of some thousands of spins): 59 s on 16 vCPUs (AMD EPYC).", "Together these used 8.3 vCPU-hours."]}}